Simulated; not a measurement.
{"formula": "Hf2CuAg3", "space_group": "P4mm", "property": "electric field gradients and quadrupole couplings", "method": {"name": "r²SCAN", "program": "dft", "known_error": "In our tests on 74 crystals, none a known magnet or with a U, 83 quadrupole couplings lay typically 10% from the measured ones, but small ones can be far off, and in four salts with nearly degenerate d orbitals Fe's Mössbauer splittings were mostly 1.6 to 3 times too large."}, "notes": ["The gradients are for atoms at rest. Vzz is the tensor's principal value of largest size. A coupling is the size of eQVzz/h, for the isotope's tabulated quadrupole moment Q (Stone, IAEA, INDC(NDS)-0833, 2021). A site's number counts its element's sites in the structure's order.", "Spin–orbit coupling is left out, which can move the gradients at and beside Hf. In our tests it moved some heavy elements' by next to nothing, and Bi's in Bi₂Se₃ by over half.", "The gradients are those of the magnetic state, whose order, uneven filling of the orbitals or slight distortion can give a site a gradient or an asymmetry that the structure's symmetry forbids. Where it makes a site's atoms differ, the largest is given. An NQR line leaves out the hyperfine field of that order, which would split it."], "caution": "The crystal's structure or ground state is in some doubt; see the notes after the results.", "structure": {"cell": {"a": 3.439, "c": 8.904}, "sites": [["Hf", "1a", 0, 0, 0], ["Hf", "1b", 0.5, 0.5, 0.4845], ["Cu", "1a", 0, 0, 0.3263], ["Ag", "1a", 0, 0, 0.6613], ["Ag", "1b", 0.5, 0.5, 0.1758], ["Ag", "1b", 0.5, 0.5, 0.8225]], "relaxed_in": "r²SCAN", "starting_structure": "a calculated one from the Open Quantum Materials Database"}, "values": {"sites": {"Hf1": {"Vzz_1e21_V_per_m2": 11.8, "asymmetry": 0.0, "isotope": "177Hf", "quadrupole_coupling_size_MHz": 962, "highest_NQR_line_MHz": 206}, "Hf2": {"Vzz_1e21_V_per_m2": 10.2, "asymmetry": 0.0, "isotope": "177Hf", "quadrupole_coupling_size_MHz": 828, "highest_NQR_line_MHz": 177}, "Cu": {"Vzz_1e21_V_per_m2": 1.13, "asymmetry": 0.0, "Vzz_axis": "along c (along its bonds to Ag and Hf)", "isotope": "63Cu", "quadrupole_coupling_size_MHz": 5.99, "highest_NQR_line_MHz": 2.99}, "Ag1": {"Vzz_1e21_V_per_m2": -0.94, "asymmetry": 0.0}, "Ag2": {"Vzz_1e21_V_per_m2": 2.24, "asymmetry": 0.0}, "Ag3": {"Vzz_1e21_V_per_m2": 0.47, "asymmetry": 0.0}}}, "ground_state": {"method": "r²SCAN", "program": "dft", "energy_above_hull_meV_per_atom": 105, "magnetic_order": "ferromagnetic", "kind_of_order_is_decided_in_this_method": false}, "notes_on_the_results": {"notes": ["By Löwdin's projections, Cu's d orbitals hold 9.69 electrons, and dxy + dx²−y² − (dxz + dyz)/2 − dz² is +0.04, with z along the axis of Vzz. These counts move charge from anions to cations, so they compare only between sites with like neighbours, and to about 0.03 electron. A positive imbalance makes Vzz more positive, but uneven p orbitals, which aren't counted, often outweigh it.", "At Hf1, Hf2, Ag1, Ag2 and Ag3, a coarser mesh of k-points may change the gradient by up to a quarter, or by 0.04 × 10²¹ V/m² where it is small.", "The remaining notes are on the crystal's structure and ground state.", "The magnetic order is undecided, since the lowest states are too close to rank with confidence. DFT often gives a metal weak moments that the real one lacks, so this one's may not be real."]}, "run_times": {"this_property": ["r²SCAN single point with electric field gradients, 2 runs (6 atoms, spin-polarised): 1.9 min (1,690 k-points) and 4.0 min (3,888 k-points) on 16 vCPUs (Intel Xeon).", "r²SCAN single point (6 atoms, 784 k-points, spin-polarised): 3.9 min on 4 vCPUs (Intel Xeon).", "Together these used 1.8 vCPU-hours."]}}